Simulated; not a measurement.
{"formula": "LiPrTiO4", "space_group": "P4/nmm", "property": "refractive index and optical absorption", "method": {"name": "r²SCAN by independent particles, moved to HSE06's gap, without excitons, local fields, phonons or spin–orbit coupling", "program": "our DFT code", "known_error": "We have no test with 4f electrons held in the core, and in our tests on 54 other crystals with direct gaps over 1.2 eV, it missed the refractive index measured below the gap by 3% on average."}, "notes": ["The 4f electrons of Pr are held in the core, so every transition from or to them is missing, and the real crystal can absorb light below these onsets.", "The onsets share the error of HSE06's gap. In our tests on 35 oxides of early transition metals to which it gave over 4 eV, HSE06's gap was always wider than the measured one, mostly an edge of absorption, by 1.0 eV on average.", "The remaining notes are on the crystal's structure and ground state.", "Pr is calculated as trivalent, with its 4f electrons held in the core, so their moment and levels are left out. Its PAW file is pslibrary's, regenerated with an added f projector that was set by agreement with VASP.", "Pr's filled 4f level can really lie above the anions' bands, and narrow the gap greatly.", "The gap in r²SCAN is usually too narrow, unless a real 4f level lies inside it."], "values": {"refractive_index_at_long_wavelengths": 2.05, "electronic_permittivity": 4.21, "refractive_index_at_589_nm": 2.1, "refractive_index_at_589_nm_by_polarisation": {"across c": 2.09, "along c": 2.12}, "birefringence_at_long_wavelengths": 0.03, "birefringence_at_589_nm": 0.023, "abbe_number": 31, "onset_of_direct_absorption_at_1_per_μm_eV": 4.37, "onset_above_band_gap_eV": 0.32, "onset_of_direct_absorption_at_10_per_μm_eV": 5.31, "direct_absorption_at_589_nm_per_μm": 0, "efficiency_of_an_ideal_solar_cell_0.5_μm_thick_by_direct_absorption_percent": 0.0}, "structure": {"origin_choice": 2, "cell": {"a": 3.724, "c": 12.213}, "sites": [["Li", "2a", 0.75, 0.25, 0], ["Pr", "2c", 0.25, 0.25, 0.3822], ["Ti", "2c", 0.25, 0.25, 0.7945], ["O", "2c", 0.25, 0.25, 0.5771], ["O", "2c", 0.25, 0.25, 0.9401], ["O", "4f", 0.75, 0.25, 0.2458]], "relaxed_in": "r²SCAN", "starting_structure": "a calculated one, made by putting other elements into a structure from the Materials Project or the Crystallography Open Database and relaxing it with the learned potential PET-OMat"}, "ground_state": {"method": "r²SCAN", "program": "our DFT code", "energy_above_hull_meV_per_atom": 10, "magnetic_order_without_4f_moments": "none"}, "notes_on_the_results": {"notes": ["Every transition is moved up by 1.21 eV, which makes the least direct gap 4.17 eV, as in HSE06. The band gap in HSE06 is 4.05 eV, and without phonons nothing is absorbed between the two.", "The transition across r²SCAN's least direct gap, at Γ, is weak: its Kane energy 2|p|²/m is 0.05 eV, as a mean over polarisations (0.08 across c and 0.00 along c). Several states lie at each end, and the Kane energy is summed over those at one end. The first transition at that point whose mean Kane energy is 1 eV or more lies 0.25 eV higher.", "Some polarisation reaches 1 per μm at 4.21 eV, and at 5.31 eV all of them do, a spread of 1.11 eV. By axis, it is first reached at 4.21 eV across c and 5.31 eV along c. In between, the strongest absorption falls back to 1.3 per μm, at 4.34 eV.", "Up to 11 eV, the mean ε₂, smoothed by 0.1 eV, has peaks of 3.8 at 6.1 eV, 7.1 at 8.1 eV and 7.7 at 9.4 eV."]}, "run_times": {"this_property": ["Our DFT code, HSE06 single point with band energies (14 atoms, 50 k-points, bands at 3 k-points): 37 s on 16 vCPUs (AMD EPYC).", "Our DFT code, r²SCAN single point with independent-particle optics, 2 runs (14 atoms, 128 k-points): 23 s (1 k-point for the optics, 42 empty bands) and 3.1 min (59 empty bands, k·p interpolation between the k-points) on 4 vCPUs (Intel Xeon).", "Together these used 24 vCPU-minutes."]}}